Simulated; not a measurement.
{"formula": "Na2UF8", "space_group": "I4/mmm", "property": "point defect", "of": {"defect": "F vacancy"}, "method": {"name": "r²SCAN supercell at one k-point, searched from several starting structures in PBEsol, corrected for its size, and set against HSE06's band edges", "program": "VASP 6.6.1, with our DFT code for the band edges and the permittivity, and pydefect 0.10.1 for the correction", "known_error": "Seven anion vacancies' levels were 0.6 eV from measured ones on average; formation energies were 0.5 eV off for Schottky and Frenkel pairs, nearly all in halides, and a like calculation of neutral oxygen vacancies was 0.8 eV off."}, "notes": ["Charges from +1 to −1 were calculated, in a supercell of 55 atoms whose images lie 10.1 Å apart. There, at one mean-value k-point, away from Γ, VASP relaxed six defect structures with PBEsol, and then, with r²SCAN, the best at each charge that the defect held. A relaxation stops, often at its first step in the second functional, once it is predicted to gain under 4 meV more in the first or 8 meV in the second, and that gain is counted. One that runs out of steps may have up to 50 meV left. The size correction (after Kumagai and Oba) uses a static permittivity of 4.5 to 6.3 by axis.", "The remaining notes are on the crystal's structure and ground state.", "In our tests against measurement, r²SCAN bound uranium's fluorides and chlorides too strongly, by 0.06 to 0.24 eV per atom, and most at its highest valences.", "Where empty 5f levels set the gap, that in r²SCAN can be far narrower than a hybrid functional's, and we haven't tested it against measurement.", "With spin–orbit coupling a gap in r²SCAN is usually too narrow, so it needn't be nearer the real one than the gap without."], "caution": "Some of these results are doubtful; see the notes after them.", "structure": {"cell": {"a": 5.497, "c": 10.466}, "sites": [["Na", "4d", 0, 0.5, 0.25], ["U", "2a", 0, 0, 0], ["F", "16m", 0.2215, 0.2215, 0.1182]], "relaxed_in": "r²SCAN", "starting_structure": "a calculated one from the Materials Project"}, "values": {"host_band_gap_eV": 4.66, "stable_charges": [1, 0], "transition_levels": [{"charges": "+1/0", "above_valence_band_eV": 3.19, "below_conduction_band_eV": 1.47}], "formation_energy_with_fermi_level_at_valence_band_top_eV": {"+1": -2.68, "0": 0.52}, "formation_energy_with_fermi_level_in_mid_gap_eV": -0.35, "growth_for_these_energies": {"favours_the_defect": "most", "chemical_potentials_from_elements_at_0_K_eV": {"F": -1.46}, "in_equilibrium_with": ["solid NaUF₆ from the Materials Project", "solid Na₃UF₈ from the Materials Project"]}, "opposite_growth": {"chemical_potentials_from_elements_at_0_K_eV": {"F": -1.09}, "in_equilibrium_with": ["F₂ gas at 1000 K and 1 bar"], "adds_to_formation_energy_eV": 0.36}, "unpaired_electrons": {"+1": 0, "0": 1}, "capture_of_a_carrier": {"charge_before": 0, "captures": "hole", "zero_phonon_line_eV": 3.2, "relaxation_energy_eV": 1.13, "mean_phonon_energy_meV": 60, "huang_rhys_factor": 18.9, "classical_barrier_to_nonradiative_capture_eV": 0.94, "emission_peak_if_radiative_eV": 2.06, "emission_width_at_300_K_eV": 0.68}}, "ground_state": {"method": "r²SCAN", "program": "our DFT code", "energy_above_hull_meV_per_atom": 0, "magnetic_order": "none"}, "notes_on_the_results": {"notes": ["Aligned by the mean electrostatic potential, HSE06's valence-band top lies 1.05 eV below r²SCAN's, and its conduction-band bottom 0.40 eV above r²SCAN's, whose gap is 3.22 eV with the supercell's settings. These values leave out spin–orbit coupling, which narrows the ground state's gap by 0.18 eV. Unless it is said below, a deep level stays put while those edges move, so its depth changes by that edge's shift.", "At a charge of +1, its nearest U (at first 2.12 Å away) moves about 0.1 Å outwards, its 2 nearest Na (at first 2.39 Å away) move about 0.25 Å outwards, and its 3 nearest F (at first 2.43 to 2.47 Å away) move by 0.3 to 0.7 Å inwards. At a charge of 0, with one unpaired electron and 91% of the atoms' spin on one U, its nearest U (at first 2.12 Å away) moves about 0.1 Å outwards, its 2 nearest Na (at first 2.39 Å away) move about 0.25 Å outwards, and its 3 nearest F (at first 2.43 to 2.47 Å away) move by up to 0.1 Å outwards and 0.8 Å inwards.", "At a charge of 0 the defect can capture a hole from the valence-band top, which frees 3.20 eV. The atoms then move, by 4.5 amu^½ Å in mass-weighted distance, and give 1.13 eV to phonons, so the emission peaks at 2.06 eV. Of that relaxation, 0.48 eV is the correction for the cell's size, mostly for the ions' polarisation beyond it. The motion and its forces are only those within the cell. By the forces that set off that motion, the phonons' mean energy is 60 meV, and so the Huang–Rhys factor is 19. That makes the band 0.61 eV wide at half its height in the cold, and 0.68 eV at 300 K. The two states' parabolas cross 0.94 eV up, which is the classical barrier to capture without light. Any error in HSE06's gap passes into these energies. Stiff modes rule the phonons' mean energy, so the Huang–Rhys factor is a lower bound. The hole is taken from its band's edge, though by this method it first traps itself in this crystal, by 1.49 eV, which would lower the zero-phonon line by as much. In our tests in GaN, this method's emission peaks were 0.15 to 0.9 eV too low.", "Much of the conduction-band bottom lies on U, whose 5f levels r²SCAN misplaces, so the defect's levels are less sure than usual.", "F₂ is taken as no richer than at 1000 K and 1 bar, and all else is at 0 K. With the Fermi level less than 2.68 eV above the valence-band top its energy is below zero, so it would form until it had pushed the Fermi level back.", "HSE06 often makes so wide a gap too narrow, by a few tenths of an eV or, in the widest, by over 2 eV, so levels may lie further from one edge or both than is given, and one just inside the true gap may be missed. The edges' error also passes into the formation energies of charged states, and of those with a shallow or localised carrier."]}, "run_times": {"this_property": ["Our DFT code, r²SCAN single point (11 atoms, 75 k-points): 13 s on 4 vCPUs (Intel Xeon).", "Our DFT code, HSE06 single point with band energies (11 atoms, 32 k-points, bands at 1 k-point): 14 s on 16 vCPUs (AMD EPYC).", "Our DFT code, r²SCAN single point with band energies (11 atoms, 147 k-points, bands at 4 k-points): 9 s on 4 vCPUs (Intel Xeon).", "Our DFT code, r²SCAN DFPT Γ-point phonons, permittivity and Born charges with their ground state (11 atoms, 75 k-points): 88 s on 16 vCPUs (AMD EPYC).", "pydefect, finite-size charge corrections, 7 runs: 2 s each on 4 vCPUs, summing to 14 s.", "Its runs, timed or not, include those on the perfect crystal, and any on an element, but not those behind its hull of competing phases."]}}